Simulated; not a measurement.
{"formula": "Y6AgZn3", "space_group": "P2_1/m", "property": "relaxed structure and formation energy", "method": {"name": "r²SCAN", "program": "dft", "known_error": "On alloys and other crystals with few anions or none in our tests, it missed measured formation enthalpies by 0.05 eV per atom and volumes by 1.5% on average. Its competing phases and elements may have used any of our builds. Put on one zero, their energies agreed within 0.13 meV per atom in nine of ten, but about one magnetic run in fifty ended in another state."}, "notes": ["DFT took every step of the relaxation. No distortion of lower symmetry was looked for, except any that an order of spins or orbitals brings, so the crystal may be unstable against one.", "The hull is built from a list of measured and predicted phases of these elements, in the same method. Most of those were relaxed by a learned potential and then loosely by DFT, which in a few left the potential's cell as it was.", "In our tests the cohesive energies of 22 transition metals missed by 0.4 eV per atom on average, and a compound carries its elements' errors in proportion.", "The states at the Fermi level are averaged over about 0.1 eV.", "A label such as Y1 counts that element's sites, in the structure's order.", "The formation energy is relative to hcp Y (ferromagnetic in r²SCAN, unlike the real metal; the moments lower that metal by about 40 meV per Y atom), fcc Ag and hcp Zn.", "Our list of phases has no other structure of this formula, so none was compared."], "structure": {"cell": {"a": 9.3, "b": 4.906, "c": 11.581, "beta": 107.73}, "sites": [["Y", "2e", -0.0009, 0.25, 0.3866], ["Y", "2e", 0.2205, 0.25, 0.0134], ["Y", "2e", 0.3548, 0.25, 0.6196], ["Y", "2e", 0.3835, 0.25, 0.3495], ["Y", "2e", 0.6267, 0.25, 0.1468], ["Y", "2e", 0.8564, 0.25, 0.8023], ["Ag", "2e", 0.5749, 0.25, 0.865], ["Zn", "2e", 0.1487, 0.25, 0.7534], ["Zn", "2e", 0.7325, 0.25, 0.5284], ["Zn", "2e", 0.953, 0.25, 0.117]], "relaxed_in": "r²SCAN", "before_relaxation": {"source": "a calculated one from the Alexandria database", "space_group": "P2_1/m", "cell": {"a": 9.345, "b": 4.967, "c": 11.519, "beta": 108.26}, "sites": [["Y", "2e", 0.0087, 0.25, 0.3892], ["Y", "2e", 0.2254, 0.25, 0.0108], ["Y", "2e", 0.3591, 0.25, 0.621], ["Y", "2e", 0.3825, 0.25, 0.348], ["Y", "2e", 0.6337, 0.25, 0.1545], ["Y", "2e", 0.8564, 0.25, 0.8075], ["Ag", "2e", 0.5736, 0.25, 0.8711], ["Zn", "2e", 0.1397, 0.25, 0.744], ["Zn", "2e", 0.733, 0.25, 0.5278], ["Zn", "2e", 0.956, 0.25, 0.1134]]}}, "values": {"formation_energy_eV_per_atom": -0.243, "energy_above_hull_meV_per_atom": 65, "cohesive_energy_eV_per_atom": 3.44, "band_gap_eV": 0.0, "states_at_fermi_level_per_eV_per_atom": 0.78, "unenhanced_sommerfeld_coefficient_mJ_per_K2_per_mol_of_atoms": 1.85, "density_g_per_cm3": 5.53, "volume_Å3_per_atom": 25.17, "magnetic_order": "none", "dimensions_of_bonding": 3, "is_polar": false, "nearest_neighbours_Å": {"Y–Zn": 2.81, "Y–Ag": 2.92}, "neighbours": {"Y1": "6 Zn at 3.02 to 3.42 Å and 7 Y at 3.58 to 3.80 Å", "Y2": "4 Zn (1 at 2.88 and 3 at 3.07 Å), 2 Ag at 3.16 Å and 7 Y at 3.47 to 3.72 Å", "Y3": "3 Zn (1 at 2.81 and 2 at 2.96 Å), 1 Ag at 2.95 Å and 6 Y at 3.22 to 3.62 Å", "Y4": "3 Zn (2 at 3.18 and 1 at 3.28 Å), 8 Y at 3.22 to 3.73 Å and 2 Ag at 3.60 Å", "Y5": "3 Ag (2 at 3.07 and 1 at 3.15 Å), 3 Zn (1 at 3.16 and 2 at 3.20 Å) and 7 Y (5 at 3.62 and 2 at 3.72 Å)", "Y6": "1 Ag at 2.92 Å, 5 Zn (4 at 2.94 to 3.03 and 1 at 3.48 Å) and 5 Y (2 at 3.42, 2 at 3.47 and 1 at 3.52 Å)", "Ag": "9 Y (7 at 2.92 to 3.16 and 2 at 3.60 Å)", "Zn1": "7 Y at 2.81 to 3.20 Å and 2 Zn at 3.17 Å", "Zn2": "9 Y at 2.96 to 3.42 Å", "Zn3": "8 Y at 3.00 to 3.48 Å and 2 Zn at 3.17 Å"}, "shortest_distances_of_other_pairs_Å": {"Ag–Zn": 3.78}, "lowest_mixture_of_other_formulas": [{"formula": "Y2Zn", "space_group": "Pnma", "share_of_atoms": 0.6, "formation_energy_eV_per_atom": -0.273, "structure_is_from": "OQMD"}, {"formula": "Y3Ag2Zn", "space_group": "P4/mmm", "share_of_atoms": 0.2, "formation_energy_eV_per_atom": -0.349, "structure_is_from": "Alexandria"}, {"formula": "Y3AgZn2", "space_group": "P4/mmm", "share_of_atoms": 0.2, "formation_energy_eV_per_atom": -0.369, "structure_is_from": "OQMD"}], "energy_above_that_mixture_meV_per_atom": 65}, "notes_on_the_results": {"notes": ["No lower state came from starting with parallel or opposed spins."]}, "run_times": {"relaxation_and_ground_state": ["The learned potential PET-MAD, first guess at the structure, which DFT may not use (20 atoms): 11 s on 4 vCPUs (Intel Xeon).", "r²SCAN single point, 2 runs (20 atoms, spin-polarised): 34 s (24 k-points) and 42 s (18 k-points) on 4 vCPUs (AMD EPYC).", "r²SCAN single point, 38 runs: from 9 s (20 atoms, 72 k-points, light settings) to 3.7 min (80 atoms, 24 k-points, spin-polarised, light settings) on 16 vCPUs, summing to 36 min.", "r²SCAN relaxation, 3 runs (20 atoms): from 12 s (32 k-points, 6 steps) to 2.7 min (84 k-points, spin-polarised, 8 steps) on 16 vCPUs (Intel Xeon), summing to 3.4 min.", "r²SCAN single point with band energies (20 atoms, 96 k-points, bands at 157 k-points): 39 s on 16 vCPUs (Intel Xeon).", "Together these used 11 vCPU-hours."]}}